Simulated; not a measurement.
{"formula": "Al2(PO4)(OH)3", "space_group": "C2/m", "property": "lattice thermal conductivity", "of": {"temperature_K": 300}, "method": {"name": "harmonic phonons by finite displacements in r²SCAN", "program": "Our DFT code for the forces and phonopy 4.13 for the interpolation, with our own scripts for the force constants and sums", "known_error": "In our tests of r²SCAN, 11 of 136 crystals with a measured structure had an imaginary mode, and in 7 crystals whose lowest mode was at 20i to 73i cm⁻¹, VASP's lay within 9 cm⁻¹ of it."}, "notes": ["Wavevectors q are in the reciprocal axes of the conventional cell.", "The remaining notes are on the crystal's structure and ground state.", "The gap in r²SCAN is typically 20 to 30% too narrow, by our tests."], "values": {"conductivity_W_per_m_K": null}, "structure": {"cell": {"a": 13.173, "b": 8.016, "c": 5.071, "beta": 112.35}, "sites": [["Al", "4g", 0, 0.1989, 0], ["Al", "4i", 0.1868, 0, 0.9735], ["H", "4i", 0.1309, 0, 0.3977], ["H", "8j", 0.1037, 0.2497, 0.6786], ["P", "4i", 0.3508, 0, 0.6226], ["O", "4i", 0.0864, 0, 0.1949], ["O", "4i", 0.2549, 0, 0.7244], ["O", "4i", 0.3028, 0, 0.2943], ["O", "8j", 0.0801, 0.3423, 0.2855], ["O", "8j", 0.105, 0.1813, 0.8367]], "relaxed_in": "r²SCAN", "starting_structure": "a calculated one from the Materials Project"}, "ground_state": {"method": "r²SCAN", "program": "our DFT code", "energy_above_hull_meV_per_atom": 0, "magnetic_order": "none"}, "notes_on_the_results": {"notes": ["No conductivity was calculated, since the Boltzmann equation needs every phonon to be real.", "There are imaginary modes at 2 of the 6 wavevectors that were calculated. The lowest calculated mode is 47i cm⁻¹ at q = (1, 0, 1/2). It has 89% of its kinetic energy on O. So the crystal would distort at 0 K, unless zero-point motion prevents it. Heat can make such a structure stable, which harmonic phonons can't show."]}, "run_times": {"this_property": ["Our DFT code, r²SCAN single point, 194 runs: from 5 s (26 atoms, 64 k-points) to 23 s (52 atoms, 32 k-points) on 16 vCPUs (AMD EPYC), summing to 47 min.", "Our DFT code, r²SCAN DFPT permittivity and Born charges with their ground state (26 atoms, 36 k-points, further k-points of its own for the field's response): 14 s on 16 vCPUs (AMD EPYC).", "phonopy, phonon spectrum and thermal properties from given force constants (26 atoms): 10 s on 4 vCPUs (AMD EPYC).", "phonopy, phonon density of states from given force constants (26 atoms): 4 s on 4 vCPUs (AMD EPYC).", "Together these used 13 vCPU-hours."]}}